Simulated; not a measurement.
{"formula": "CaCoN", "space_group": "P4_2/mmc", "property": "surface energy and band edges", "of": {"face": "(1 0 1)", "terminations": ["Co, with Ca at 0.79 Å beneath it as cut", "Ca, with CoN2 at 0.79 Å beneath it as cut"]}, "method": {"name": "r²SCAN on a slab", "program": "dft", "known_error": "We haven't tested such a face's values against measurement."}, "notes": ["Those differ slightly, which adds to the error of any difference between the runs, and can by itself fail a check.", "The slab was started in the crystal's magnetic order, and no other was tried at the face.", "The surface stress is rough: in our test on one face of a metal, it went from 0.8 to 1.9 N/m with the mesh and the thickness.", "The moments are sizes, for each element's outermost atoms, however deep those lie. Each is within a sphere whose radius is about 0.4 of its atom's shortest bond, so a change in that bond at the face changes the value by that alone.", "The slab's two sides differ, so its energy and stress are their means, and any pair of numbers is in the order of the terminations.", "The slab's atoms weren't shaken in DFT, so any distortion that orders the orbitals at the face may have been missed. In our tests with a U on six faces whose ions have a choice of orbitals, shaking lowered two surface energies, by 12 and 23%.", "The slab is bare and stoichiometric. A learned potential (PET-OMat) chose its cut and starting positions, from which r²SCAN relaxed it, with its middle held. A reconstruction may have been missed.", "The remaining notes are on the crystal's structure and ground state.", "r²SCAN can choose the wrong magnetic order, or give one to a crystal that really has none."], "caution": "Some of these results are doubtful; see the notes after them.", "values": {"mean_surface_energy_J_per_m2": 1.45, "ionisation_energy_eV": null, "electron_affinity_eV": null, "mean_tensile_surface_stress_averaged_over_directions_N_per_m": 1.8, "outer_atoms_move_out_from_slab_middle_A": [{"Co": -0.44}, {"Ca": -0.18}], "moment_within_spheres_of_topmost_atoms_μB": [{"Co": 1.68}, {"Co": 1.53}], "their_moment_within_spheres_in_the_crystal_μB": [{"Co": 1.4}, {"Co": 1.4}]}, "structure": {"cell": {"a": 3.553, "c": 7.074}, "sites": [["Ca", "2e", 0, 0, 0.25], ["Co", "2b", 0.5, 0.5, 0], ["N", "2c", 0, 0.5, 0]], "relaxed_in": "r²SCAN", "starting_structure": "a calculated one, made by putting other elements into a structure from the Materials Project or the Crystallography Open Database and relaxing it with the learned potential PET-OMat", "slab": {"atoms": 72, "thickness_A": 19.1, "surface_cell": {"a": 7.11, "b": 8.68, "gamma": 65.8}}}, "ground_state": {"method": "r²SCAN", "program": "dft", "energy_above_hull_meV_per_atom": 0, "magnetic_order": "antiferromagnetic"}, "notes_on_the_results": {"notes": ["Once relaxed, the slab seems to have an electric field inside, which tilts its levels from one face to the other. So its levels are unreliable, and aren't given as values.", "The slab has no gap. That may be because its faces have states of their own or charge passes between them, but also because its d or f electrons have filled other orbitals than in the crystal, so all its values are doubtful.", "The cut breaks 7.1 Ca–N (2.51 Å) and 3.6 Co–N (1.78 Å) bonds per nm², besides 28.4 Ca–Co (3.07 Å) contacts, for the two new faces together.", "Another cut of this face gives 1.37 J/m².", "The remaining notes are on the crystal's structure and ground state.", "Calculated moments can open a gap as narrow as this crystal's in one that is really a metal, as r²SCAN's do in TaSe₂, though a real gap may also be wider."]}, "run_times": {"this_property": ["The learned potential PET-OMat, first guess at the structure, which DFT may not use (12 atoms): 15 s on 4 vCPUs (AMD EPYC).", "The learned potential PET-OMat, screening and relaxations of candidate slabs, 3 runs (at most 96 atoms): from 2.0 min (1 face) to 7.0 min (12 faces) on 16 vCPUs (AMD EPYC), summing to 11 min.", "r²SCAN relaxation in a fixed cell (24 atoms, 25 k-points, spin-polarised, cell with vacuum, 6 steps): 98 s on 4 vCPUs (Intel Xeon 6975P-C).", "r²SCAN relaxation in a fixed cell, 7 runs (spin-polarised, cell with vacuum): from 66 s (36 atoms, 25 k-points, 2 steps) to 20 min (144 atoms, 6 k-points, 6 steps) on 16 vCPUs, summing to 56 min.", "r²SCAN relaxation in a fixed cell (36 atoms, 16 k-points, spin-polarised, cell with vacuum, 6 steps): 13 s on one H100 GPU.", "r²SCAN single point, 6 runs (spin-polarised): from 22 s (12 atoms, 180 k-points) to 3.4 min (24 atoms, 132 k-points) on 4 vCPUs, summing to 8.6 min.", "r²SCAN single point, 13 runs (spin-polarised): from 55 s (12 atoms, 1,216 k-points) to 32 min (144 atoms, 12 k-points, cell with vacuum) on 16 vCPUs, summing to 95 min.", "r²SCAN single point (36 atoms, 16 k-points, spin-polarised, cell with vacuum): 8 s on one H100 GPU.", "r²SCAN single point with band energies, 3 runs (spin-polarised, cell with vacuum): from 2.1 min (36 atoms, 36 k-points, bands at 28 k-points) to 38 min (144 atoms, 12 k-points, bands at 17 k-points) on 16 vCPUs (AMD EPYC), summing to 47 min.", "r²SCAN single point with band energies, 2 runs (12 atoms, bands at 1 k-point, spin-polarised): 8 s (32 k-points) and 10 s (108 k-points) on 4 vCPUs (AMD EPYC).", "HSE06 single point with band energies, 2 runs (12 atoms, 32 k-points, bands at 3 k-points, spin-polarised): 23 to 24 s each on 16 vCPUs (AMD EPYC).", "PBEsol+U single point, 2 runs (12 atoms, 18 k-points, spin-polarised): 5 to 6 s each on 4 vCPUs (AMD EPYC).", "PBEsol+U search for the lowest filling of the orbitals (12 atoms, 18 k-points, spin-polarised, light settings): 12 s on 4 vCPUs (AMD EPYC).", "HSE06 single point with band energies (12 atoms, 32 k-points, bands at 3 k-points, spin-polarised): 74 s on 16 vCPUs (AMD EPYC).", "HSE06 single point, 2 runs (spin-polarised, cell with vacuum): 3.9 min (24 atoms, 16 k-points) and 7.5 min (36 atoms, 9 k-points) on 16 vCPUs (AMD EPYC).", "HSE06 single point (96 atoms, 4 k-points, spin-polarised, cell with vacuum): 13 min on 32 vCPUs (Intel Xeon).", "r²SCAN single point (60 atoms, 16 k-points, spin-polarised, cell with vacuum): 45 min on 32 vCPUs (Intel Xeon).", "r²SCAN single point (60 atoms, 64 k-points, spin-polarised, cell with vacuum): 71 min on 16 vCPUs (AMD EPYC).", "HSE06 single point, with its SCF unconverged (48 atoms, 9 k-points, spin-polarised, cell with vacuum): 9.8 min on 16 vCPUs (AMD EPYC).", "HSE06 single point, unfinished (48 atoms, 9 k-points, spin-polarised, cell with vacuum): 5.0 h on 16 vCPUs (AMD EPYC).", "Together these used 193 vCPU-hours and 20 s of an H100.", "These runs were for 4 cuts of its faces together."]}}